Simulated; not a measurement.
{"formula": "Ca2FeSbO6", "space_group": "P2_1/c", "property": "orbital make-up of the electronic states", "method": {"name": "r²SCAN+U (U = 2.5 eV on Fe), with Löwdin's projections of the states", "program": "our DFT code", "known_error": "In our tests on eleven compounds of Cr to Ni, VASP's U, which acts on other orbitals than our DFT code's, gave the d states 1 to 9 points more of the valence edge, in one made the lowest empty state another band's, and moved the d states' centre up by up to 0.4 eV and the anion's p down by up to 0.6 in the five where those were compared, while another choice of orbitals often changes a share by 10 to 60% of itself."}, "notes": ["Our DFT code projects the states on free atoms' orbitals, made orthogonal by Löwdin's method, and our own script averages over energy, so counts and shares are approximate.", "A shell's centre is the mean energy of the middle 80% of its filled states, over all its element's atoms, and its marks are the means around their 10% and 90% points. Its count includes its share of the bonds, so a formally empty shell has one too.", "What a shell has below the lowest energy that is counted, as in the 2s bands of N, O and F, is left out, so its count can be short.", "Energies are from the valence-band top, and states are counted down to −12 eV, or −17 for Sb 5s. A shell may have gaps between its marks, so its centre is a mean and needn't be a level. Weight in a distant band can pull a mark far out, and the centre too.", "The U lowers the filled states of the shell that it acts on and raises the empty ones, so these figures depend on its size.", "The shares of the highest filled and the lowest empty state are means over any states that are degenerate with them. Those within 0.3 eV can differ, since a flatter band nearby can outweigh that state.", "The rest of the states lies in shells that aren't named, such as most elements' outer s, or in no orbital, as between the atoms. Most metals' empty p shells aren't projected on, so their neighbours' counts and shares take in part of that weight.", "The empty d shell of Ca is projected on for the shares, and not for the counts.", "The d shell of Ca is wide enough to take in part of the neighbours' states, so its weight in the filled states can be too high.", "These states are calculated without spin–orbit coupling, which would split Sb 5p.", "The remaining notes are on the crystal's structure and ground state.", "In our tests on oxides, the gap in r²SCAN with a U missed measured ones by 0.5 eV on average, and was about as often too wide as too narrow.", "r²SCAN+U can choose the wrong magnetic order, or give one to a crystal that really has none."], "values": {"filled_shells": {"Fe 3d": {"electrons_per_atom": 5.6, "centre_eV": -5.65, "lower_mark_eV": -6.9, "upper_mark_eV": -1.8}, "Sb 5s": {"electrons_per_atom": 0.6, "centre_eV": -8.1, "lower_mark_eV": -8.5, "upper_mark_eV": -5.4}, "Sb 5p": {"electrons_per_atom": 1.1, "centre_eV": -4.66, "lower_mark_eV": -6.1, "upper_mark_eV": -2.5}, "O 2p": {"electrons_per_atom": 5.2, "centre_eV": -2.23, "lower_mark_eV": -5.4, "upper_mark_eV": -0.7}}, "shares_within_0.3_eV_of_the_valence_band_top_percent": {"O 2p": 82, "Fe 3d": 13, "Ca 3d": 1, "the rest": 3}, "shares_within_0.3_eV_of_the_conduction_band_bottom_percent": {"Fe 3d": 88, "O 2p": 8, "Sb 5s": 1, "Ca 3d": 1, "Sb 5p": 1, "the rest": 1}, "shares_of_the_highest_filled_state_percent": {"O 2p": 80, "Fe 3d": 16, "Ca 3d": 1, "the rest": 3}, "shares_of_the_lowest_empty_state_percent": {"Fe 3d": 77, "Sb 5s": 9, "O 2p": 9, "Ca 3d": 1, "the rest": 4}}, "structure": {"cell": {"a": 5.429, "b": 5.559, "c": 9.442, "beta": 124.93}, "sites": [["Ca", "4e", 0.2373, 0.0496, 0.7494], ["Fe", "2a", 0, 0, 0], ["Sb", "2d", 0.5, 0, 0.5], ["O", "4e", 0.1593, 0.2024, 0.4534], ["O", "4e", 0.2522, 0.7082, 0.4518], ["O", "4e", 0.3433, 0.0284, 0.2525]], "relaxed_in": "r²SCAN+U (U = 2.5 eV on Fe)", "starting_structure": "a calculated one from the Materials Project"}, "ground_state": {"method": "r²SCAN+U", "program": "our DFT code", "energy_above_hull_meV_per_atom": 0, "magnetic_order": "antiferromagnetic"}, "run_times": {"this_property": ["Our DFT code, r²SCAN+U single point with density of states, 2 runs (40 atoms, 4×4×4 k-mesh, 7×7×7 k-mesh for the density of states, spin-polarised): 3.0 to 3.3 min each on 16 vCPUs (AMD EPYC).", "Of these, the runs added for the analysis of the shells (methods run: r²SCAN+U) used 48 vCPU-minutes.", "Of these, the runs added for the analysis of the band edges (methods run: r²SCAN+U) used 53 vCPU-minutes.", "A calculation may also rest on runs that weren't added for it."]}}